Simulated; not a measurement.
{"series": "Knocking Cl, kicked with any ligands of its own, off Si(100)-(2×1), with one H on each dimer atom, along the normal, after a modification (added HCl)", "what_changes": "the coverage, and with it the site", "about": "These values are gathered from the members' own records, and the series may have further members that aren't given here. A pair of members is compared in the methods that have both. The methods disagree on it if two put it in opposite orders, each by more than any stated margin, and it's otherwise too close to tell if one is within that margin. Signs are counted likewise. A percentage is null where the mean size is within the margin. Agreement between methods doesn't show that they're right.", "quantities": [{"quantity": "the least kick that takes it off, in eV", "methods_and_checks": ["Molecular dynamics in r²SCAN in VASP, on few k-points, with each threshold found to within 3%. Where surfaces are compared, each has one site, chosen for its few bonds to the host, and beside a foreign atom if any is. It needn't be the easiest site. A group's atoms all get the same velocity, and the threshold for a recoil of just one of them could be quite different. A sample was searched again in other functionals. Three thresholds in r²SCAN were checked against electron-beam damage. A threshold's largest part is the energy to free an atom, which was checked by 24 elements' cohesive energies, without zero-point or spin–orbit terms. In r²SCAN those are a mean of 0.36 eV (6%) off, and the differences between elements 0.51 eV (25%), of which 94% have the right sign. The three thresholds meet the marks that were set beforehand, but those differences miss theirs, of 20%, so a comparison between elemental solids is rough."], "members": [{"member": "1 in the cell, or 0.8 per nm²: Cl from atom 81, with 1 bond to Si", "r²SCAN": 4.93}, {"member": "2 in the cell, or 1.7 per nm²: Cl from atom 76, with 1 bond to Si", "r²SCAN": 4.83}, {"member": "3 in the cell, or 2.5 per nm²: Cl from atom 82, with 1 bond to Si", "note": "Cl₂(SiH) leaves.", "r²SCAN": 4.67}, {"member": "4 in the cell, or 3.4 per nm²: Cl from atom 61, with 1 bond to Si", "note": "Cl₃Si leaves.", "r²SCAN": 4.64}, {"member": "6 in the cell, or 5.1 per nm²: Cl from atom 71, with 1 bond to Si", "note": "Cl₃Si leaves.", "r²SCAN": 4.49}]}, {"quantity": "the frozen removal energy, in eV", "methods_and_checks": ["In VASP, on few k-points. The energy to take the kicked atoms far away with every atom frozen, theirs and the slab's, as single points on the r²SCAN structure. The slab and the free atoms are each neutral, and each the lowest that a few starting spins led to. The other methods start from r²SCAN's electronic states, and only rVV10 has long-range dispersion. Nothing relaxes, so it's more than a desorption energy. It can't be measured."], "members": [{"member": "1 in the cell, or 0.8 per nm²: Cl from atom 81, with 1 bond to Si", "r²SCAN": 4.14, "r²SCAN+rVV10": 4.23, "PBEsol": 4.41, "RPBE": 3.91, "HSE06": 4.16}, {"member": "2 in the cell, or 1.7 per nm²: Cl from atom 76, with 1 bond to Si", "r²SCAN": 4.1, "r²SCAN+rVV10": 4.21, "PBEsol": 4.37, "RPBE": 3.82, "HSE06": 4.1}, {"member": "3 in the cell, or 2.5 per nm²: Cl from atom 82, with 1 bond to Si", "r²SCAN": 4.5, "r²SCAN+rVV10": 4.59, "PBEsol": 4.78, "RPBE": 4.25, "HSE06": 4.51}, {"member": "4 in the cell, or 3.4 per nm²: Cl from atom 61, with 1 bond to Si", "r²SCAN": 4.45, "r²SCAN+rVV10": 4.54, "PBEsol": 4.71, "RPBE": 4.19, "HSE06": 4.46}, {"member": "6 in the cell, or 5.1 per nm²: Cl from atom 71, with 1 bond to Si", "r²SCAN": 4.46, "r²SCAN+rVV10": 4.56, "PBEsol": 4.71, "RPBE": 4.15, "HSE06": 4.44}], "agreement": {"margin": 0.1, "all methods": {"on_each_member's_sign": {"agree": 5, "disagree": 0}, "on_each_pair's_order": {"agree": 6, "disagree": 0, "too_close_to_tell": 4}}, "r²SCAN+rVV10 against r²SCAN": {"on_each_member's_sign": {"agree": 5, "disagree": 0}, "on_each_pair's_order": {"agree": 6, "disagree": 0, "too_close_to_tell": 4}, "mean_difference": 0.096, "mean_absolute_difference_as_percent_of_the_mean_size": 2.2, "mean_absolute_difference_in_changes_between_members_as_percent_of_their_mean_size": 4.5}, "PBEsol against r²SCAN": {"on_each_member's_sign": {"agree": 5, "disagree": 0}, "on_each_pair's_order": {"agree": 6, "disagree": 0, "too_close_to_tell": 4}, "mean_difference": 0.266, "mean_absolute_difference_as_percent_of_the_mean_size": 6.1, "mean_absolute_difference_in_changes_between_members_as_percent_of_their_mean_size": 6.3}, "RPBE against r²SCAN": {"on_each_member's_sign": {"agree": 5, "disagree": 0}, "on_each_pair's_order": {"agree": 6, "disagree": 0, "too_close_to_tell": 4}, "mean_difference": -0.266, "mean_absolute_difference_as_percent_of_the_mean_size": 6.1, "mean_absolute_difference_in_changes_between_members_as_percent_of_their_mean_size": 17.0}, "HSE06 against r²SCAN": {"on_each_member's_sign": {"agree": 5, "disagree": 0}, "on_each_pair's_order": {"agree": 6, "disagree": 0, "too_close_to_tell": 4}, "mean_difference": 0.004, "mean_absolute_difference_as_percent_of_the_mean_size": 0.3, "mean_absolute_difference_in_changes_between_members_as_percent_of_their_mean_size": 8.0}}}]}